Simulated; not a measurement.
{"formula": "BaAgTeF", "space_group": "P4/nmm", "property": "core-level binding energy in X-ray photoemission", "of": {"line": "Te 3d5/2"}, "method": {"name": "HSE06 without the valence electrons' spin–orbit coupling, with a core electron taken out of one atom in a supercell of 64 atoms, and the valence electrons relaxed (ΔSCF)", "program": "dft", "known_error": "In our tests without moments, this calculation in HSE06 put 15 measured lines of elements past Ti too low by 0.4 to 2.8 eV, so only differences between one element's crystals should be set against measurements."}, "notes": ["The hole leaves the supercell charged. The DFT code adds 0.31 eV for its periodic images, with the electrons' permittivity of 4.8 to 6.2 that it gives in r²SCAN.", "Counted from the valence band's top, an energy tells as much of that top as of the atom's charge, and a spectrum that is counted from the Fermi level would lie higher.", "If the valence band's top is mainly of the p states of Te, spin–orbit coupling would raise it, and the energy with it, by tenths of an eV.", "The energies are the calculation's own, with no measured line to set their scale. In the supercell, the DFT code's search for a lower state of the electrons was off. Satellites, vibrations and surfaces are left out.", "The remaining notes are on the crystal's structure and ground state.", "r²SCAN+rVV10 puts Cu's and Ag's filled d levels too high, so such a compound's gap is typically 0.6 to 1.1 eV too narrow, and can close.", "With spin–orbit coupling a gap in r²SCAN+rVV10 is usually too narrow, so it needn't be nearer the real one than the gap without."], "values": {"binding_energy_from_the_valence_band_top_eV": 569.0, "counted_from": "the valence band's top"}, "structure": {"origin_choice": 2, "cell": {"a": 4.529, "c": 9.544}, "sites": [["Ag", "2a", 0.75, 0.25, 0], ["Ba", "2c", 0.25, 0.25, 0.3538], ["Te", "2c", 0.25, 0.25, 0.8129], ["F", "2b", 0.75, 0.25, 0.5]], "relaxed_in": "r²SCAN+rVV10", "starting_structure": "a calculated one from the Materials Project"}, "ground_state": {"method": "r²SCAN+rVV10", "program": "dft", "energy_above_hull_meV_per_atom": 0, "magnetic_order": "none"}, "notes_on_the_results": {"notes": ["The same calculation in plain r²SCAN gives 571.96 eV. Part of that difference is the core's own, and alike in all of the element's crystals."]}, "run_times": {"this_property": ["HSE06 single point (8 atoms, 32 k-points): 9 s on 16 vCPUs (AMD EPYC).", "r²SCAN DFPT permittivity and Born charges with their ground state (8 atoms, 100 k-points, further k-points of its own for the field's response): 17 s on 16 vCPUs (AMD EPYC).", "pydefect, image-charge correction: 1 s on 4 vCPUs (Intel Xeon).", "HSE06 ΔSCF core-level binding energy from a ground state and a spin-polarised core-hole run (64 atoms, 4 k-points): 25 min on 32 vCPUs (Intel Xeon).", "r²SCAN+rVV10 single point (8 atoms, 32 k-points): 7 s on 4 vCPUs (AMD EPYC).", "r²SCAN single point (8 atoms, 32 k-points): 9 s on 4 vCPUs (AMD EPYC).", "r²SCAN ΔSCF core-level binding energy from a ground state and a spin-polarised core-hole run (64 atoms, 4 k-points): 1.9 min on 16 vCPUs (AMD EPYC).", "Together these used 14 vCPU-hours."]}}